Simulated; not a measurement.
{"material": "amorphous Al₀.₆Er₀.₄O₁.₅ on Si", "family": "amorphous insulators on silicon, germanium and other cubic channels", "design": {"channel": "Si", "host": "Al", "guest": "Er", "share": 0.4, "nitrogen": 0}, "what": "one cell of amorphous Al₀.₆Er₀.₄O₁.₅", "formula": "Al26Er18O66", "method": "Quenched from the melt with the learned potential PET-MAD, which also gave the vibrations, and relaxed with its cell in r²SCAN (our DFT code). The gap with vibrations is from one snapshot, so its difference from the gap at rest is noisy. A gap is at Γ. It passes over one filled level for every 20 anions, and up to as many empty ones that are spread over fewer than ten atoms. The optical permittivity is from r²SCAN in VASP.", "check_against_measurements": {"summary": "This method failed its check, against internal photoemission from one group on 12 channels and photoemission from seven groups on silicon. Between channels, a change in the insulator's conduction edge over the channel's valence edge was 0.68 eV off (root mean square), where 0.5 was allowed and predicting no change gives 0.70. A change of insulator was 0.69 eV off for electrons, against 0.64, and 0.87 for holes, against 0.92. Without silica, both were about twice as far off as predicting no change. Against internal photoemission, the conduction edges of insulators other than silica lay 0.5 eV too low on silicon, on average, and 0.5 eV too high on germanium. Barriers for holes were 0.7 eV too high on average, and Al₂O₃'s and HfO₂'s on silicon 0.9 to 2.3 eV too high. Nine of the alloy channels weren't compared, SiGe among them. The channel's gap, which the barrier for electrons subtracts, is unchecked, as are the density, the permittivity and the bonds.", "properties": {}}, "known_limit": "Where our DFT code holds a lanthanide's 4f shell in the core, it uses pslibrary's PAW files with an added f projector. That projector was set by agreement with VASP, so a repeat in VASP isn't wholly independent.", "caveats": ["The learned potential treated Er as Y. DFT has Er with its 4f shell in the core, so the edges leave out any 4f levels.", "By our own rule, a cell is partly crystallised if its cations' strongest Bragg peak is over half a perfect crystal's. Glassy ones have 0.15 to 0.4 of it, and some lie between.", "The hybrid's gaps of these glasses can miss those of real films by about 2 eV either way. Silica's is 9.9 eV against a measured 8.9 (Afanas'ev and Stesmans, 2000)."], "quench_ps": 13.8, "partly_crystallised": false, "density_g_cm3": 5.332, "optical_permittivity_zz": 2.967, "gap_ev": {"r2scan": 3.939, "hse06": 4.975, "dielectric_dependent_pbe0": 6.53, "dielectric_dependent_pbe0_with_vibrations": 6.389}, "cations": {"Al": {"anions_around": 4.192, "median_bond_angstrom": 1.774}, "Er": {"anions_around": 6.389, "median_bond_angstrom": 2.305}}, "largest_force_left_ev_angstrom": 0.026, "structure_from_learned_potential": {"lattice_angstrom": [[11.514, 0.0, 0.0], [0.0, 11.514, 0.0], [0.0, 0.0, 11.514]], "sites_fractional": [["O", 0.7394, 0.1254, 0.6421], ["Al", 0.3828, 0.6798, 0.4338], ["O", 0.7015, 0.6042, 0.5135], ["O", 0.8509, 0.3783, 0.8357], ["Al", 0.9016, 0.3906, 0.9795], ["O", 0.5778, 0.2178, 0.0574], ["Al", 0.8805, 0.7971, 0.2087], ["O", 0.1399, 0.1591, 0.4826], ["O", 0.3411, 0.5096, 0.6876], ["Al", 0.1803, 0.3076, 0.4884], ["O", 0.2133, 0.1381, 0.7941], ["Er", 0.5118, 0.187, 0.2471], ["O", 0.1367, 0.9682, 0.0208], ["Er", 0.3268, 0.3127, 0.743], ["O", 0.3033, 0.9929, 0.5907], ["O", 0.906, 0.3231, 0.6265], ["O", 0.5823, 0.4988, 0.7022], ["Er", 0.058, 0.1273, 0.9147], ["Al", 0.6068, 0.1525, 0.7187], ["O", 0.1024, 0.1685, 0.2042], ["O", 0.1466, 0.3606, 0.3505], ["Al", 0.656, 0.6762, 0.2549], ["Al", 0.8838, 0.6965, 0.5861], ["O", 0.4416, 0.3625, 0.2344], ["Er", 0.3928, 0.7608, 0.1807], ["O", 0.5522, 0.1753, 0.439], ["O", 0.2187, 0.4541, 0.0616], ["O", 0.9195, 0.2436, 0.3312], ["Al", 0.2173, 0.5629, 0.6194], ["Al", 0.0202, 0.8695, 0.9918], ["O", 0.3623, 0.0849, 0.3465], ["O", 0.4472, 0.3649, 0.8893], ["Er", 0.3763, 0.3534, 0.0625], ["O", 0.7857, 0.8996, 0.1429], ["O", 0.0896, 0.9242, 0.7077], ["Er", 0.1087, 0.6234, 0.0885], ["O", 0.7121, 0.0079, 0.3864], ["Er", 0.4845, 0.0626, 0.9811], ["O", 0.9319, 0.8791, 0.3288], ["Al", 0.7218, 0.241, 0.1038], ["O", 0.9076, 0.0211, 0.5094], ["Al", 0.6322, 0.8941, 0.128], ["Al", 0.6118, 0.4882, 0.5494], ["O", 0.1349, 0.4377, 0.5705], ["O", 0.9863, 0.777, 0.1036], ["O", 0.4071, 0.6019, 0.3039], ["O", 0.5635, 0.8732, 0.5641], ["Er", 0.1357, 0.7938, 0.4044], ["Al", 0.1209, 0.4013, 0.9637], ["O", 0.5409, 0.9906, 0.2025], ["O", 0.9208, 0.7795, 0.7139], ["O", 0.3206, 0.2822, 0.5422], ["O", 0.8943, 0.4737, 0.4152], ["Al", 0.7955, 0.9988, 0.019], ["Er", 0.802, 0.4428, 0.2582], ["O", 0.8068, 0.6669, 0.2346], ["O", 0.1646, 0.3735, 0.8242], ["O", 0.3578, 0.8175, 0.3666], ["O", 0.991, 0.4422, 0.1964], ["O", 0.5067, 0.2542, 0.664], ["O", 0.121, 0.6345, 0.7122], ["O", 0.8219, 0.1397, 0.0577], ["Er", 0.8928, 0.9755, 0.6916], ["Al", 0.2571, 0.0604, 0.4576], ["O", 0.4981, 0.4245, 0.4626], ["O", 0.7713, 0.3842, 0.0586], ["Al", 0.634, 0.7425, 0.5121], ["Al", 0.0684, 0.7724, 0.7536], ["Al", 0.4646, 0.5996, 0.6957], ["O", 0.7066, 0.3692, 0.5254], ["O", 0.6091, 0.7739, 0.3624], ["O", 0.6259, 0.5274, 0.2676], ["O", 0.4864, 0.6544, 0.546], ["O", 0.1319, 0.668, 0.2699], ["O", 0.2454, 0.6465, 0.4945], ["Al", 0.4716, 0.2789, 0.5176], ["Er", 0.0079, 0.4613, 0.7393], ["Al", 0.822, 0.9163, 0.4331], ["Er", 0.2468, 0.0492, 0.1812], ["O", 0.3545, 0.1713, 0.0909], ["O", 0.3606, 0.9248, 0.0612], ["O", 0.9128, 0.9555, 0.93], ["Er", 0.7515, 0.1879, 0.448], ["O", 0.5808, 0.7502, 0.1387], ["O", 0.696, 0.265, 0.2556], ["O", 0.9323, 0.1385, 0.7822], ["O", 0.6477, 0.9626, 0.9896], ["O", 0.1045, 0.7805, 0.9025], ["Al", 0.2511, 0.8575, 0.9644], ["Al", 0.8397, 0.4395, 0.5497], ["Al", 0.8302, 0.2442, 0.7391], ["Er", 0.0096, 0.0792, 0.3584], ["O", 0.7843, 0.808, 0.5339], ["O", 0.0059, 0.507, 0.9507], ["O", 0.264, 0.7252, 0.0501], ["O", 0.0033, 0.6942, 0.4897], ["O", 0.5239, 0.0473, 0.7911], ["O", 0.6893, 0.2356, 0.8175], ["Al", 0.0419, 0.304, 0.2498], ["Al", 0.2214, 0.0025, 0.7242], ["O", 0.4739, 0.7179, 0.7831], ["O", 0.8775, 0.5545, 0.6436], ["Al", 0.4912, 0.4763, 0.3165], ["Er", 0.5239, 0.9582, 0.4003], ["Er", 0.0655, 0.5315, 0.3858], ["Er", 0.4568, 0.8851, 0.7154], ["O", 0.2975, 0.9112, 0.8259], ["Er", 0.6297, 0.3991, 0.859], ["O", 0.0205, 0.2909, 0.0001], ["O", 0.1688, 0.9734, 0.3564]]}, "structure_after_r2scan": {"lattice_angstrom": [[11.689, 0.025, 0.061], [0.025, 11.132, 0.349], [0.061, 0.349, 11.423]], "sites_fractional": [["O", 0.7441, 0.1155, 0.6464], ["Al", 0.3938, 0.6779, 0.4375], ["O", 0.6937, 0.5783, 0.5267], ["O", 0.8424, 0.3703, 0.8376], ["Al", 0.9003, 0.3892, 0.9758], ["O", 0.5891, 0.2408, 0.0538], ["Al", 0.8806, 0.8052, 0.21], ["O", 0.1354, 0.1505, 0.4851], ["O", 0.3333, 0.499, 0.7003], ["Al", 0.1756, 0.3035, 0.4906], ["O", 0.2296, 0.1308, 0.7785], ["Er", 0.5098, 0.1909, 0.2431], ["O", 0.1373, 0.982, 0.0068], ["Er", 0.3294, 0.298, 0.7396], ["O", 0.3114, 0.982, 0.5808], ["O", 0.8935, 0.335, 0.6226], ["O", 0.5703, 0.4713, 0.7173], ["Er", 0.0788, 0.1526, 0.8922], ["Al", 0.6076, 0.1408, 0.714], ["O", 0.1122, 0.1787, 0.2078], ["O", 0.1398, 0.3662, 0.3532], ["Al", 0.6562, 0.6792, 0.2562], ["Al", 0.9024, 0.7079, 0.5908], ["O", 0.4437, 0.3722, 0.2221], ["Er", 0.4011, 0.7791, 0.1819], ["O", 0.5471, 0.1622, 0.4353], ["O", 0.2154, 0.4635, 0.049], ["O", 0.9188, 0.2498, 0.3186], ["Al", 0.2147, 0.5584, 0.6249], ["Al", 0.0198, 0.8803, 0.9873], ["O", 0.3589, 0.0944, 0.3393], ["O", 0.4437, 0.3157, 0.8896], ["Er", 0.3722, 0.3671, 0.0554], ["O", 0.7823, 0.905, 0.1393], ["O", 0.0946, 0.9273, 0.7038], ["Er", 0.1095, 0.6304, 0.0939], ["O", 0.7053, 0.006, 0.3877], ["Er", 0.4869, 0.0902, 0.9722], ["O", 0.9269, 0.8921, 0.3246], ["Al", 0.7277, 0.2476, 0.1148], ["O", 0.9008, 0.0268, 0.5051], ["Al", 0.6319, 0.9069, 0.1279], ["Al", 0.5933, 0.465, 0.5608], ["O", 0.132, 0.434, 0.5741], ["O", 0.9892, 0.7864, 0.1089], ["O", 0.4147, 0.6091, 0.304], ["O", 0.5654, 0.8586, 0.572], ["Er", 0.1557, 0.788, 0.4028], ["Al", 0.1154, 0.4073, 0.9597], ["O", 0.5343, 0.9909, 0.2067], ["O", 0.9277, 0.7879, 0.7162], ["O", 0.3142, 0.2724, 0.5399], ["O", 0.882, 0.4826, 0.4142], ["Al", 0.7959, 0.0106, 0.012], ["Er", 0.8071, 0.4514, 0.2542], ["O", 0.8055, 0.6709, 0.2382], ["O", 0.1565, 0.3435, 0.8308], ["O", 0.3648, 0.8232, 0.3672], ["O", 0.9964, 0.4651, 0.1971], ["O", 0.5002, 0.2379, 0.6568], ["O", 0.1181, 0.629, 0.7161], ["O", 0.8231, 0.1498, 0.0586], ["Er", 0.9055, 0.9864, 0.6931], ["Al", 0.2567, 0.0589, 0.4511], ["O", 0.491, 0.4138, 0.4589], ["O", 0.7767, 0.3957, 0.0631], ["Al", 0.6394, 0.7285, 0.5188], ["Al", 0.072, 0.7708, 0.7603], ["Al", 0.4609, 0.5826, 0.7083], ["O", 0.6969, 0.353, 0.5326], ["O", 0.6061, 0.7662, 0.369], ["O", 0.6308, 0.525, 0.2682], ["O", 0.4886, 0.6368, 0.5551], ["O", 0.133, 0.6674, 0.2739], ["O", 0.2579, 0.6483, 0.5022], ["Al", 0.4615, 0.2615, 0.511], ["Er", 0.9976, 0.4522, 0.7311], ["Al", 0.8201, 0.9185, 0.4324], ["Er", 0.2485, 0.0587, 0.1789], ["O", 0.3634, 0.184, 0.097], ["O", 0.3624, 0.9445, 0.0495], ["O", 0.9061, 0.9582, 0.9212], ["Er", 0.7491, 0.1867, 0.4447], ["O", 0.582, 0.7575, 0.1377], ["O", 0.6933, 0.2663, 0.2629], ["O", 0.9443, 0.151, 0.7741], ["O", 0.6459, 0.9887, 0.9914], ["O", 0.1025, 0.7782, 0.9107], ["Al", 0.253, 0.8678, 0.9659], ["Al", 0.8132, 0.4594, 0.5488], ["Al", 0.8241, 0.2444, 0.7357], ["Er", 0.0119, 0.0805, 0.356], ["O", 0.7871, 0.7932, 0.5271], ["O", 0.0008, 0.5096, 0.9341], ["O", 0.2655, 0.7376, 0.0661], ["O", 0.0177, 0.7004, 0.4923], ["O", 0.5223, 0.0341, 0.7926], ["O", 0.6843, 0.222, 0.8149], ["Al", 0.0445, 0.3153, 0.2436], ["Al", 0.2299, 0.9933, 0.7128], ["O", 0.4763, 0.6968, 0.7979], ["O", 0.8775, 0.5626, 0.6438], ["Al", 0.4946, 0.4768, 0.3121], ["Er", 0.5232, 0.9554, 0.407], ["Er", 0.052, 0.5327, 0.3902], ["Er", 0.4617, 0.8708, 0.7252], ["O", 0.2972, 0.8924, 0.8173], ["Er", 0.6284, 0.3744, 0.8826], ["O", 0.0193, 0.2914, 0.0105], ["O", 0.1705, 0.9742, 0.3507]]}, "run_times": ["r²SCAN and HSE06 on the channel's crystal in our DFT code (8 atoms): 26 s on 16 vCPUs (Intel Xeon).", "melt, quench and vibrations of the glass with PET-MAD, 6 runs (110 atoms): 2,093 to 2,158 s each on 4 vCPUs (AMD EPYC).", "r²SCAN relaxation of the glass in our DFT code, 6 runs (110 atoms): 193 to 524 s each on 16 vCPUs (AMD EPYC, Intel Xeon).", "levels of the glass in our DFT code, once with HSE06 and twice with dielectric-dependent PBE0, 6 runs (110 atoms): 209 to 415 s each on 16 vCPUs (AMD EPYC, Intel Xeon).", "melt and quench of the insulator on the channel with PET-MAD, 10 runs (229 atoms): 560 to 1,399 s each on 16 vCPUs (AMD EPYC, Intel Xeon).", "r²SCAN relaxation of the stack in our DFT code, 10 runs (229 atoms): 101 to 388 s each on 16 vCPUs (AMD EPYC, Intel Xeon)."]}